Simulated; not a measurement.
{"material": "amorphous SiO₂/largely crystalline HfO₂ with an oxide layer of 75% Sc and 25% Ag", "family": "dipole layers between amorphous silica and largely crystalline hafnia", "design": {"dopant": "Sc", "codopant": "Ag", "share": 25}, "added_cations_1e14_per_cm2": {"Ag": 1.81, "Sc": 5.44}, "method": "Learned potentials made this structure. NEP89 quenched the two films, and PET-MAD relaxed them, and then, with every mass set to 25 u, melted the middle of the stack at 5000 K, held it at 3200 K for 4.5 ps, cooled it to 1400 K in 9 ps and then to 100 K, and relaxed it. r²SCAN at 500 eV (PAW, Γ point, dipole correction) then relaxed it for up to 12 steps, towards 0.12 eV/Å. Atoms tagged 0 stayed where the potentials put them, and those tagged 2 moved as one body. The undoped stacks' and crystalline oxides' values were calculated beforehand in the DFT code, with the same PAW files. A threshold shift is the vacuum step of a blank, which is the same stack with a layer of HfO₂, less this stack's.", "check_against_measurements": "This method missed its check: for six elements, differences between mean shifts were 0.32 V off, where 0.25 was allowed and predicting no change gives 0.44. That supports a large change's direction, and not its size. The other quantities are unchecked. No measured shift was compared for Ag. Measured with Sc alone, in other stacks: −0.05 V for a whole film of its oxide, with fixed charge taken out (Adachi et al., ECS Transactions 11(4), 157, 2007).", "limits": "There is no silicon channel, gate metal or fixed charge, and the layer was put at the interface by hand. The potentials have no explicit long-range electrostatics. PET-MAD's energies favour large dipoles more than r²SCAN's do, so it probably exaggerates differences between layers. The slab's free faces can set its gap. The melt's height is fixed by an assumed volume for each oxide, which the added thickness mostly repeats.", "note": "This is one small glass. Its step scatters from glass to glass by 0.6 to 1.2 V, depending on the layer, so only the mean of many is a prediction. A state's shares are as the DFT code divides it among the atoms, and another division would give other shares.", "zero_of_the_shifts": "The blank only adds HfO₂ to HfO₂, which should shift nothing, yet its vacuum step lies 0.26 ± 0.05 V from that of the stack with no layer, for an unknown cause. So the zero of these shifts is unsure by about that much, and those from the blank were mostly more negative than the measured ones.", "threshold_shift_of_all_cells_V": {"mean": -0.388, "standard_error": 0.074, "cells": 125, "mean_from_the_stack_with_no_layer": -0.122}, "r2SCAN": {"vacuum_step_hafnia_less_silica_eV": -4.065, "slab_gap_eV": 0.411, "highest_filled_state_shares": {"O": 0.57, "Si": 0.03, "Hf": 0.0, "Sc": 0.0, "Ag": 0.4}, "lowest_empty_state_shares": {"O": 0.39, "Si": 0.0, "Hf": 0.61, "Sc": 0.0, "Ag": 0.0}, "threshold_shift_V": 2.669, "largest_force_left_eV_per_angstrom": 0.115, "dopants": {"Ag": {"effective_coordination_number": 2.62, "oxygen_bond_angstrom": 2.236, "share_of_its_oxygens_on_Si": 0.8, "share_of_its_oxygens_on_Hf": 0.4}, "Sc": {"effective_coordination_number": 4.59, "oxygen_bond_angstrom": 2.069, "share_of_its_oxygens_on_Si": 0.45, "share_of_its_oxygens_on_Hf": 0.5}}, "Si_O_Si_bridges": 41, "oxygens_on_one_Si": 14, "O_O_bonds": 0}, "structure_from_the_learned_potentials": {"cell_angstrom": [10.5, 10.5, 29.0], "elements": "O O Si O Si O O O O O Si Si O O O O O O O Si O O Si O O O O O Si O O O O Si O Si O Si O O Si O O O Si O O O Si O Si Si Si Si Si O O O O O O O O O Si Si Si Si O Si O Si O O O Hf O O O O O O O Hf Hf O O O O O Hf Hf O O O O O O Hf Hf O O Hf O Hf O O Hf Hf O Hf Hf O O Hf O Hf O O Hf O O O O O O Hf O Hf O O Hf O O O Hf O Hf Hf O O Hf Hf O Sc Ag Sc Sc Sc O O O Sc O Sc O O O O O O Ag", "tags": "111011001000011111000100110010101011101010011011010000000011000001111111212212121112222111212211112111111221122112221222212122221122111211222112111111111111111111", "positions_angstrom": [[2.745, 9.946, 13.662], [10.478, 4.146, 9.884], [3.661, 0.763, 13.915], [2.556, 7.418, 8.87], [8.377, 2.564, 12.586], [8.327, 4.181, 12.524], [2.048, 0.667, 8.043], [3.734, 3.728, 6.11], [1.559, 9.179, 10.452], [0.396, 8.59, 7.826], [4.088, 7.032, 8.52], [5.14, 9.681, 6.991], [4.251, 5.845, 7.432], [1.96, 3.304, 16.767], [6.314, 10.211, 12.464], [9.222, 1.839, 13.728], [10.474, 7.344, 9.92], [0.38, 5.855, 11.919], [7.866, 5.01, 7.721], [4.957, 4.532, 6.794], [5.914, 10.472, 8.192], [8.188, 0.033, 9.49], [1.022, 4.642, 8.683], [4.654, 8.32, 7.73], [6.228, 1.511, 10.527], [6.444, 8.782, 10.273], [7.579, 8.41, 8.021], [7.849, 2.363, 8.46], [0.456, 3.777, 16.207], [9.134, 9.117, 5.949], [4.874, 0.338, 14.913], [1.551, 3.405, 7.772], [7.245, 4.186, 10.095], [1.189, 8.236, 9.174], [7.477, 1.442, 16.181], [9.804, 6.991, 11.345], [5.622, 7.622, 12.396], [7.139, 3.821, 8.54], [3.335, 6.465, 12.152], [9.204, 5.132, 5.578], [1.091, 4.625, 11.046], [6.347, 9.361, 5.915], [3.873, 10.435, 6.318], [2.121, 5.082, 9.821], [5.618, 9.018, 11.615], [7.524, 7.031, 5.834], [5.894, 5.208, 11.94], [1.802, 3.866, 12.231], [2.306, 0.413, 6.46], [4.316, 1.424, 12.552], [7.704, 5.474, 6.172], [7.001, 9.549, 9.016], [0.225, 5.644, 5.965], [2.143, 3.384, 6.23], [7.676, 8.526, 6.396], [5.615, 3.677, 8.011], [6.231, 4.824, 5.766], [2.024, 1.841, 5.726], [4.82, 6.617, 9.932], [8.724, 1.978, 11.12], [0.423, 7.21, 5.509], [0.58, 5.734, 7.559], [1.295, 9.807, 5.794], [1.266, 4.502, 5.401], [0.193, 8.676, 6.234], [4.843, 6.404, 11.571], [7.444, 5.036, 11.438], [7.779, 1.536, 9.876], [8.304, 6.366, 11.156], [5.852, 1.229, 12.086], [2.764, 1.908, 14.649], [3.143, 3.19, 15.591], [9.19, 6.946, 21.765], [0.529, 4.513, 14.828], [7.44, 9.699, 23.538], [5.692, 8.41, 23.158], [3.945, 8.364, 19.291], [2.194, 4.426, 21.575], [0.522, 5.716, 19.919], [3.944, 2.016, 23.597], [7.384, 5.242, 19.814], [4.022, 0.32, 19.897], [9.254, 0.161, 17.895], [9.196, 3.168, 23.163], [0.441, 0.582, 22.064], [5.698, 4.418, 21.578], [0.446, 2.017, 23.592], [4.135, 8.242, 15.832], [2.192, 0.726, 18.067], [2.131, 8.446, 17.503], [9.19, 8.411, 23.157], [9.187, 9.412, 19.55], [3.937, 9.701, 23.533], [7.441, 7.259, 23.585], [5.979, 8.253, 17.639], [0.044, 7.448, 16.022], [6.001, 2.651, 18.727], [4.088, 9.372, 11.269], [7.442, 5.827, 22.058], [7.474, 1.458, 18.132], [7.423, 0.312, 19.884], [3.904, 5.628, 20.019], [5.71, 9.445, 19.435], [3.665, 3.187, 19.339], [2.184, 9.54, 19.309], [3.939, 7.261, 23.584], [3.942, 4.456, 23.53], [2.209, 4.584, 19.424], [0.308, 1.641, 18.343], [0.437, 9.702, 23.529], [3.94, 5.83, 22.058], [9.176, 0.714, 15.325], [5.475, 5.702, 17.905], [7.446, 2.014, 23.599], [3.942, 0.582, 22.07], [0.443, 4.457, 23.526], [4.009, 7.261, 17.544], [5.696, 9.669, 21.58], [2.192, 6.949, 21.761], [5.696, 3.165, 23.165], [2.194, 1.697, 21.776], [0.725, 3.168, 19.489], [5.691, 6.943, 21.768], [2.404, 5.903, 17.849], [2.189, 9.672, 21.575], [9.194, 4.422, 21.575], [2.195, 3.168, 23.161], [5.695, 1.694, 21.783], [4.123, 1.628, 18.214], [0.389, 0.319, 19.93], [9.192, 1.697, 21.779], [7.443, 0.58, 22.072], [10.426, 4.713, 17.439], [0.21, 9.932, 15.042], [7.475, 8.296, 19.693], [2.191, 8.413, 23.154], [3.368, 4.554, 14.815], [5.454, 4.42, 19.471], [0.441, 5.832, 22.053], [7.446, 4.455, 23.533], [9.186, 9.672, 21.578], [9.394, 4.604, 19.33], [0.555, 6.888, 17.767], [0.442, 7.261, 23.58], [1.958, 5.362, 13.589], [6.03, 2.864, 14.986], [7.186, 6.799, 18.381], [5.927, 9.534, 15.852], [9.657, 8.325, 14.452], [1.677, 7.528, 13.897], [6.79, 2.227, 12.961], [9.08, 6.485, 18.319], [2.465, 8.475, 12.159], [8.005, 9.442, 15.152], [2.037, 8.796, 15.293], [9.706, 8.101, 12.501], [0.38, 8.373, 19.278], [4.387, 2.71, 16.53], [10.248, 2.262, 16.381], [5.64, 0.226, 17.798], [8.869, 2.745, 18.725], [3.238, 0.058, 9.596]]}, "structure_after_r2SCAN": {"cell_angstrom": [10.5, 10.5, 29.0], "elements": "O O Si O Si O O O O O Si Si O O O O O O O Si O O Si O O O O O Si O O O O Si O Si O Si O O Si O O O Si O O O Si O Si Si Si Si Si O O O O O O O O O Si Si Si Si O Si O Si O O O Hf O O O O O O O Hf Hf O O O O O Hf Hf O O O O O O Hf Hf O O Hf O Hf O O Hf Hf O Hf Hf O O Hf O Hf O O Hf O O O O O O Hf O Hf O O Hf O O O Hf O Hf Hf O O Hf Hf O Sc Ag Sc Sc Sc O O O Sc O Sc O O O O O O Ag", "tags": "111011001000011111000100110010101011101010011011010000000011000001111111212212121112222111212211112111111221122112221222212122221122111211222112111111111111111111", "positions_angstrom": [[2.852, 10.294, 13.629], [10.477, 4.176, 9.907], [3.737, 1.12, 13.894], [2.556, 7.418, 8.87], [8.493, 2.674, 12.496], [8.335, 4.282, 12.469], [2.048, 0.667, 8.043], [3.734, 3.728, 6.11], [1.528, 9.174, 10.462], [0.396, 8.59, 7.826], [4.088, 7.032, 8.52], [5.14, 9.681, 6.991], [4.251, 5.845, 7.432], [2.076, 3.735, 16.683], [6.297, 10.28, 12.586], [9.446, 2.07, 13.626], [10.438, 7.36, 9.868], [0.346, 5.959, 11.894], [7.866, 5.01, 7.721], [4.957, 4.532, 6.794], [5.914, 10.472, 8.192], [8.23, 0.015, 9.463], [1.022, 4.642, 8.683], [4.654, 8.32, 7.73], [6.33, 1.492, 10.545], [6.514, 8.844, 10.342], [7.579, 8.41, 8.021], [7.849, 2.363, 8.46], [0.563, 4.205, 16.113], [9.134, 9.117, 5.949], [4.914, 0.752, 14.966], [1.551, 3.405, 7.772], [7.191, 4.211, 10.097], [1.189, 8.236, 9.174], [7.668, 1.939, 16.051], [9.76, 7.074, 11.288], [5.595, 7.724, 12.421], [7.139, 3.821, 8.54], [3.316, 6.667, 12.106], [9.204, 5.132, 5.578], [1.08, 4.712, 11.04], [6.347, 9.361, 5.915], [3.873, 10.435, 6.318], [2.118, 5.114, 9.816], [5.645, 9.119, 11.641], [7.524, 7.031, 5.834], [5.884, 5.312, 11.964], [1.822, 4.053, 12.27], [2.306, 0.413, 6.46], [4.446, 1.694, 12.538], [7.704, 5.474, 6.172], [7.001, 9.549, 9.016], [0.225, 5.644, 5.965], [2.143, 3.384, 6.23], [7.676, 8.526, 6.396], [5.615, 3.677, 8.011], [6.231, 4.824, 5.766], [2.024, 1.841, 5.726], [4.85, 6.675, 9.935], [8.816, 2.03, 11.057], [0.423, 7.21, 5.509], [0.58, 5.734, 7.559], [1.295, 9.807, 5.794], [1.266, 4.502, 5.401], [0.193, 8.676, 6.234], [4.838, 6.515, 11.566], [7.413, 5.117, 11.392], [7.856, 1.518, 9.848], [8.265, 6.441, 11.092], [5.951, 1.308, 12.1], [2.848, 2.302, 14.585], [3.245, 3.608, 15.473], [9.391, 7.419, 21.624], [0.545, 4.952, 14.755], [7.641, 10.172, 23.398], [5.894, 8.883, 23.018], [4.139, 8.845, 19.168], [2.395, 4.899, 21.435], [0.734, 6.179, 19.794], [4.145, 2.489, 23.457], [7.564, 5.723, 19.696], [4.229, 0.802, 19.772], [9.451, 0.628, 17.75], [9.397, 3.64, 23.022], [0.642, 1.055, 21.924], [5.899, 4.891, 21.438], [0.647, 2.489, 23.451], [4.312, 8.585, 15.695], [2.398, 1.18, 17.939], [2.32, 8.89, 17.396], [9.392, 8.884, 23.017], [9.379, 9.894, 19.402], [4.138, 10.173, 23.392], [7.642, 7.731, 23.445], [6.145, 8.708, 17.512], [0.16, 7.845, 15.988], [6.194, 3.13, 18.56], [4.162, 9.567, 11.25], [7.643, 6.3, 21.918], [7.677, 1.935, 17.98], [7.63, 0.789, 19.76], [4.093, 6.091, 19.881], [5.906, 9.916, 19.289], [3.871, 3.647, 19.187], [2.383, 10.005, 19.16], [4.14, 7.733, 23.444], [4.143, 4.928, 23.39], [2.405, 5.018, 19.266], [0.531, 2.127, 18.211], [0.638, 10.174, 23.389], [4.141, 6.302, 21.918], [9.34, 1.041, 15.267], [5.677, 6.151, 17.774], [7.647, 2.487, 23.459], [4.143, 1.055, 21.93], [0.644, 4.93, 23.386], [4.199, 7.694, 17.424], [5.897, 10.142, 21.44], [2.394, 7.422, 21.62], [5.897, 3.637, 23.025], [2.396, 2.169, 21.636], [0.915, 3.62, 19.409], [5.892, 7.416, 21.628], [2.6, 6.34, 17.714], [2.39, 10.145, 21.434], [9.395, 4.894, 21.435], [2.396, 3.641, 23.02], [5.896, 2.166, 21.643], [4.346, 2.082, 18.048], [0.57, 0.8, 19.799], [9.394, 2.17, 21.638], [7.644, 1.052, 21.931], [10.602, 5.147, 17.371], [0.37, 10.277, 14.971], [7.673, 8.771, 19.54], [2.392, 8.885, 23.014], [3.417, 4.974, 14.706], [5.646, 4.882, 19.326], [0.642, 6.304, 21.913], [7.647, 4.928, 23.393], [9.387, 10.145, 21.438], [9.579, 5.058, 19.219], [0.749, 7.332, 17.694], [0.643, 7.734, 23.44], [1.963, 5.687, 13.451], [6.154, 3.304, 14.797], [7.385, 7.262, 18.23], [6.079, 9.899, 15.675], [9.865, 8.628, 14.306], [1.602, 7.92, 13.801], [6.96, 2.244, 12.964], [9.271, 6.94, 18.245], [2.52, 8.753, 12.048], [8.156, 9.818, 15.106], [2.155, 9.164, 15.18], [9.605, 8.204, 12.429], [0.57, 8.853, 19.177], [4.524, 3.187, 16.393], [10.388, 2.688, 16.292], [5.861, 0.688, 17.677], [9.057, 3.216, 18.628], [3.383, 0.359, 9.575]]}, "run_times": ["melt and quench of 2 cells with the learned potential PET-MAD, 64 runs (162 atoms): 1,986 to 4,595 s each on 4 vCPUs (AMD EPYC, Intel Xeon).", "r²SCAN relaxation, 125 runs (162 atoms): 136 to 668 s each on 16 vCPUs (AMD EPYC, Intel Xeon).", "HSE06 single point, 4 runs (162 atoms): 524 to 683 s each on 16 vCPUs (AMD EPYC)."]}